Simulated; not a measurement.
{"material": "amorphous SiO₂/largely crystalline HfO₂ with an oxide layer of 75% Zr and 25% Pm", "family": "dipole layers between amorphous silica and largely crystalline hafnia", "design": {"dopant": "Zr", "codopant": "Pm", "share": 25}, "added_cations_1e14_per_cm2": {"Pm": 1.81, "Zr": 5.44}, "method": "Learned potentials made this structure. NEP89 quenched the two films, and PET-MAD relaxed them, and then, with every mass set to 25 u, melted the middle of the stack at 5000 K, held it at 3200 K for 4.5 ps, cooled it to 1400 K in 9 ps and then to 100 K, and relaxed it. r²SCAN in our DFT code at 500 eV (PAW, Γ point, dipole correction) then relaxed it for up to 12 steps, towards 0.12 eV/Å. Atoms tagged 0 stayed where the potentials put them, and those tagged 2 moved as one body. The undoped stacks' and crystalline oxides' values were calculated beforehand in our DFT code, with the same PAW files. A threshold shift is the vacuum step of a blank, which is the same stack with a layer of HfO₂, less this stack's. The learned potential is poor for open 4f shells, so it melted La in place of Pm, and only the DFT relaxation tells the two apart. There Pm is trivalent, with its 4f electrons held in the core, so their levels are left out of the gap.", "check_against_measurements": "This method missed its check: for six elements, differences between mean shifts were 0.32 V off, where 0.25 was allowed and predicting no change gives 0.44. That supports a large change's direction, and not its size. The other quantities are unchecked. No measured shift was compared for Pm. No measured shift was compared for Zr.", "limits": "There is no silicon channel, gate metal or fixed charge, and the layer was put at the interface by hand. The potentials have no explicit long-range electrostatics. PET-MAD's energies favour large dipoles more than r²SCAN's do, so it probably exaggerates differences between layers. The slab's free faces can set its gap. The melt's height is fixed by an assumed volume for each oxide, which the added thickness mostly repeats.", "note": "This is one small glass. Its step scatters from glass to glass by 0.6 to 1.2 V, depending on the layer, so only the mean of many is a prediction. A state's shares are as our DFT code divides it among the atoms, and another division would give other shares.", "caution": "Some of these results are doubtful; see the notes after them.", "zero_of_the_shifts": "The blank only adds HfO₂ to HfO₂, which should shift nothing, yet its vacuum step lies 0.26 ± 0.05 V from that of the stack with no layer, for an unknown cause. So the zero of these shifts is unsure by about that much, and those from the blank were mostly more negative than the measured ones. This layer's mean shift is negative from the blank and positive from the stack with no layer, so the calculation doesn't show which way it moves a threshold.", "threshold_shift_of_all_cells_V": {"mean": -0.224, "standard_error": 0.069, "cells": 126, "mean_from_the_stack_with_no_layer": 0.037}, "r2SCAN": {"vacuum_step_hafnia_less_silica_eV": -0.905, "slab_gap_eV": 3.995, "highest_filled_state_shares": {"O": 0.95, "Si": 0.0, "Hf": 0.03, "Zr": 0.0, "Pm": 0.01}, "lowest_empty_state_shares": {"O": 0.41, "Si": 0.0, "Hf": 0.58, "Zr": 0.01, "Pm": 0.0}, "threshold_shift_V": -0.385, "largest_force_left_eV_per_angstrom": 0.115, "dopants": {"Pm": {"effective_coordination_number": 4.45, "oxygen_bond_angstrom": 2.316, "share_of_its_oxygens_on_Si": 0.7, "share_of_its_oxygens_on_Hf": 0.2}, "Zr": {"effective_coordination_number": 5.15, "oxygen_bond_angstrom": 2.073, "share_of_its_oxygens_on_Si": 0.42, "share_of_its_oxygens_on_Hf": 0.46}}, "Si_O_Si_bridges": 41, "oxygens_on_one_Si": 14, "O_O_bonds": 0}, "structure_from_the_learned_potentials": {"cell_angstrom": [10.5, 10.5, 29.0], "elements": "O Si O Si O O O Si Si Si Si O O O O O O O Si O O O O O O O O Si Si O O O Si Si Si Si O O O O O Si O Si Si O O Si O O O Si Si Si O O Si O O O O O O O O O O Si Si O O Si O O O Hf Hf O O O O Hf Hf O O Hf O O O Hf Hf O Hf O O O O O O Hf Hf Hf O Hf Hf O O O O O O O O O Hf Hf Hf O O O O Hf Hf O O O Hf O O Hf O Hf Hf O Hf O O O O Hf O O O O O O O O O O O Zr Pm Zr Zr O Zr Zr O O O O O O O Pm Zr", "tags": "00011100100010000111001100100010110000110000111000011111110011111011111012211122112222122111112111222211121111111112222122222211112121212212222211111111111111111111111", "positions_angstrom": [[5.39, 8.342, 5.681], [2.246, 3.444, 5.765], [2.34, 6.485, 7.749], [10.175, 6.233, 10.913], [4.14, 6.555, 11.847], [0.617, 5.239, 11.717], [1.194, 2.421, 5.047], [0.856, 8.887, 6.263], [6.704, 8.362, 14.833], [4.861, 2.137, 6.379], [2.404, 6.354, 6.12], [0.125, 1.775, 7.372], [9.728, 10.074, 10.232], [1.341, 10.381, 5.826], [5.27, 7.155, 7.997], [6.27, 3.005, 6.391], [5.158, 4.375, 8.24], [3.465, 3.479, 10.097], [10.053, 0.238, 11.716], [3.464, 9.082, 12.102], [3.773, 2.955, 5.472], [7.704, 4.504, 8.275], [0.515, 5.136, 14.354], [0.263, 2.305, 14.576], [3.962, 6.274, 5.751], [1.108, 8.76, 7.861], [2.643, 7.887, 9.91], [6.443, 4.4, 7.244], [5.823, 9.786, 6.295], [7.312, 9.922, 5.706], [6.699, 1.687, 12.191], [1.628, 7.661, 5.525], [5.08, 3.644, 15.136], [7.128, 1.888, 10.631], [0.986, 2.712, 8.352], [5.941, 8.342, 8.852], [6.418, 5.698, 6.252], [5.719, 9.681, 7.923], [10.154, 8.492, 14.372], [9.523, 7.358, 11.904], [4.353, 1.982, 7.931], [0.433, 1.247, 5.869], [5.031, 0.62, 5.821], [8.786, 10.09, 6.258], [9.166, 8.359, 13.131], [5.202, 8.376, 10.279], [3.23, 0.581, 13.749], [1.553, 7.498, 8.762], [9.752, 8.802, 5.996], [9.444, 0.815, 5.407], [1.853, 4.984, 5.43], [2.481, 2.448, 10.891], [8.935, 4.114, 9.326], [3.832, 7.888, 11.022], [8.982, 9.886, 12.621], [9.884, 1.795, 11.964], [2.684, 10.471, 12.294], [5.851, 2.64, 10.021], [0.121, 3.906, 9.0], [8.699, 10.322, 7.874], [7.552, 8.433, 9.259], [6.073, 9.722, 14.197], [5.489, 4.341, 16.543], [0.294, 6.91, 9.571], [1.511, 1.926, 9.673], [2.088, 3.343, 7.364], [1.914, 3.062, 12.262], [8.356, 9.887, 9.371], [4.653, 3.1, 9.075], [8.864, 5.404, 10.331], [7.288, 0.408, 10.029], [5.295, 6.881, 6.395], [3.051, 1.287, 16.786], [7.812, 0.468, 23.949], [7.484, 9.218, 22.135], [4.611, 6.383, 16.809], [7.509, 0.449, 18.419], [8.786, 7.498, 19.81], [10.253, 0.473, 23.898], [4.955, 9.225, 21.939], [3.324, 5.505, 18.319], [1.953, 4.028, 18.463], [1.122, 3.968, 22.424], [2.561, 3.967, 23.95], [5.002, 7.473, 23.897], [8.958, 5.718, 23.524], [8.658, 4.073, 20.143], [7.812, 3.968, 23.953], [2.235, 2.218, 22.136], [9.746, 2.359, 19.924], [7.945, 7.47, 17.93], [1.186, 3.73, 16.63], [7.071, 4.122, 18.415], [6.098, 0.414, 20.277], [2.562, 0.467, 23.95], [3.576, 7.71, 20.3], [6.56, 9.054, 18.551], [0.894, 0.436, 20.265], [7.484, 2.22, 22.137], [3.706, 5.718, 23.525], [3.707, 9.217, 23.524], [6.372, 3.97, 22.425], [9.087, 9.384, 18.139], [9.862, 5.726, 19.833], [10.214, 9.238, 19.833], [2.234, 9.218, 22.136], [3.064, 2.556, 19.174], [6.342, 6.194, 18.089], [0.811, 7.457, 20.313], [0.789, 5.82, 18.296], [0.499, 2.11, 18.333], [5.991, 3.788, 20.061], [8.528, 0.628, 16.425], [0.795, 4.01, 20.207], [4.904, 2.042, 19.765], [1.121, 0.468, 22.425], [8.958, 2.219, 23.526], [10.253, 3.974, 23.894], [10.207, 2.226, 21.94], [3.092, 6.19, 15.567], [7.813, 7.468, 23.95], [1.122, 7.469, 22.422], [8.957, 9.218, 23.525], [2.562, 7.467, 23.948], [10.206, 9.228, 21.938], [10.206, 5.727, 21.939], [4.831, 9.109, 19.647], [5.671, 7.223, 15.228], [8.801, 0.536, 19.965], [2.367, 7.313, 18.851], [2.234, 5.717, 22.136], [1.973, 0.609, 18.34], [6.372, 7.468, 22.424], [1.293, 9.129, 18.382], [6.371, 0.468, 22.424], [5.381, 4.582, 13.835], [7.485, 5.718, 22.138], [10.253, 7.474, 23.895], [3.707, 0.144, 19.312], [3.707, 2.218, 23.526], [4.957, 2.224, 21.942], [5.002, 3.972, 23.897], [5.003, 0.47, 23.896], [4.956, 5.727, 21.94], [9.014, 3.994, 15.991], [5.732, 2.15, 14.94], [7.682, 8.655, 16.065], [3.459, 3.377, 14.888], [6.082, 1.974, 18.159], [8.491, 4.338, 12.944], [1.098, 10.311, 12.131], [10.374, 5.397, 16.231], [2.79, 5.421, 13.523], [9.785, 9.396, 16.178], [10.32, 3.601, 12.973], [7.668, 7.753, 13.581], [9.797, 2.222, 16.512], [5.456, 0.905, 13.519], [8.484, 2.499, 18.214], [0.704, 0.415, 16.333], [3.993, 8.084, 17.823], [8.378, 2.816, 10.126], [3.348, 1.085, 11.287], [8.699, 5.475, 18.101], [9.73, 7.338, 16.701], [6.856, 5.615, 12.495], [2.186, 1.837, 15.178]]}, "structure_after_r2SCAN": {"cell_angstrom": [10.5, 10.5, 29.0], "elements": "O Si O Si O O O Si Si Si Si O O O O O O O Si O O O O O O O O Si Si O O O Si Si Si Si O O O O O Si O Si Si O O Si O O O Si Si Si O O Si O O O O O O O O O O Si Si O O Si O O O Hf Hf O O O O Hf Hf O O Hf O O O Hf Hf O Hf O O O O O O Hf Hf Hf O Hf Hf O O O O O O O O O Hf Hf Hf O O O O Hf Hf O O O Hf O O Hf O Hf Hf O Hf O O O O Hf O O O O O O O O O O O Zr Pm Zr Zr O Zr Zr O O O O O O O Pm Zr", "tags": "00011100100010000111001100100010110000110000111000011111110011111011111012211122112222122111112111222211121111111112222122222211112121212212222211111111111111111111111", "positions_angstrom": [[5.39, 8.342, 5.681], [2.246, 3.444, 5.765], [2.34, 6.485, 7.749], [10.269, 6.108, 10.849], [4.112, 6.415, 11.787], [0.681, 5.072, 11.642], [1.194, 2.421, 5.047], [0.856, 8.887, 6.263], [6.918, 8.031, 14.704], [4.861, 2.137, 6.379], [2.404, 6.354, 6.12], [0.125, 1.775, 7.372], [9.761, 9.96, 10.188], [1.341, 10.381, 5.826], [5.27, 7.155, 7.997], [6.27, 3.005, 6.391], [5.158, 4.375, 8.24], [3.5, 3.434, 10.107], [10.122, 0.137, 11.651], [3.547, 8.975, 12.081], [3.773, 2.955, 5.472], [7.704, 4.504, 8.275], [0.743, 4.826, 14.272], [0.352, 1.961, 14.415], [3.962, 6.274, 5.751], [1.108, 8.76, 7.861], [2.626, 7.871, 9.923], [6.443, 4.4, 7.244], [5.823, 9.786, 6.295], [7.312, 9.922, 5.706], [6.729, 1.5, 12.148], [1.628, 7.661, 5.525], [5.166, 3.308, 14.909], [7.148, 1.816, 10.609], [0.986, 2.712, 8.352], [5.941, 8.342, 8.852], [6.418, 5.698, 6.252], [5.719, 9.681, 7.923], [10.358, 8.298, 14.246], [9.818, 7.354, 11.773], [4.353, 1.982, 7.931], [0.433, 1.247, 5.869], [5.031, 0.62, 5.821], [8.786, 10.09, 6.258], [9.364, 8.249, 13.011], [5.213, 8.313, 10.279], [3.346, 0.44, 13.623], [1.553, 7.498, 8.762], [9.752, 8.802, 5.996], [9.444, 0.815, 5.407], [1.853, 4.984, 5.43], [2.534, 2.348, 10.846], [8.927, 4.084, 9.328], [3.846, 7.776, 10.998], [9.093, 9.793, 12.607], [9.936, 1.696, 11.842], [2.751, 10.361, 12.19], [5.882, 2.585, 10.0], [0.121, 3.906, 9.0], [8.699, 10.322, 7.874], [7.558, 8.387, 9.22], [6.154, 9.366, 14.185], [5.652, 4.007, 16.276], [0.32, 6.777, 9.475], [1.527, 1.902, 9.641], [2.088, 3.343, 7.364], [2.013, 2.918, 12.251], [8.377, 9.823, 9.35], [4.685, 3.082, 9.076], [8.881, 5.354, 10.354], [7.311, 0.346, 9.99], [5.295, 6.881, 6.395], [3.236, 1.012, 16.631], [8.082, 0.03, 23.755], [7.754, 8.78, 21.942], [4.847, 5.978, 16.567], [7.737, 0.029, 18.307], [9.054, 7.067, 19.645], [10.523, 0.035, 23.704], [5.226, 8.786, 21.746], [3.558, 5.098, 18.046], [2.197, 3.597, 18.261], [1.392, 3.53, 22.23], [2.831, 3.529, 23.757], [5.272, 7.035, 23.704], [9.228, 5.28, 23.33], [8.907, 3.662, 19.98], [8.082, 3.53, 23.759], [2.505, 1.78, 21.943], [10.002, 1.944, 19.756], [8.174, 7.053, 17.779], [1.377, 3.304, 16.442], [7.334, 3.7, 18.284], [6.352, 0.007, 20.071], [2.832, 0.029, 23.757], [3.794, 7.294, 20.081], [6.808, 8.601, 18.438], [1.167, -0.006, 20.066], [7.754, 1.782, 21.943], [3.977, 5.28, 23.332], [3.978, 8.779, 23.33], [6.642, 3.532, 22.232], [9.283, 8.979, 18.014], [10.127, 5.304, 19.662], [10.469, 8.806, 19.651], [2.504, 8.78, 21.942], [3.313, 2.182, 19.04], [6.596, 5.758, 17.888], [1.083, 7.032, 20.107], [1.038, 5.397, 18.099], [0.749, 1.725, 18.177], [6.251, 3.377, 19.913], [8.733, 0.213, 16.283], [1.056, 3.603, 20.016], [5.146, 1.638, 19.586], [1.391, 0.03, 22.231], [9.228, 1.781, 23.332], [10.523, 3.536, 23.701], [10.477, 1.787, 21.746], [3.366, 5.922, 15.317], [8.083, 7.03, 23.756], [1.392, 7.03, 22.229], [9.227, 8.78, 23.331], [2.832, 7.029, 23.755], [10.476, 8.789, 21.745], [10.476, 5.289, 21.745], [5.053, 8.691, 19.45], [6.044, 6.694, 14.884], [9.06, 0.12, 19.818], [2.616, 6.902, 18.613], [2.504, 5.279, 21.942], [2.205, 0.21, 18.141], [6.642, 7.03, 22.231], [1.497, 8.711, 18.127], [6.641, 0.03, 22.23], [5.409, 4.187, 13.558], [7.755, 5.279, 21.944], [10.523, 7.035, 23.701], [3.966, -0.25, 19.078], [3.977, 1.779, 23.332], [5.227, 1.786, 21.748], [5.272, 3.534, 23.703], [5.273, 0.032, 23.703], [5.226, 5.289, 21.747], [9.193, 3.6, 15.843], [5.795, 1.803, 14.805], [7.865, 8.257, 15.964], [3.543, 3.146, 14.738], [6.329, 1.619, 17.988], [8.582, 4.258, 12.958], [1.166, 10.201, 12.045], [10.545, 5.018, 16.135], [2.909, 5.066, 13.326], [10.035, 9.041, 16.087], [10.36, 3.437, 12.928], [7.889, 7.594, 13.402], [9.965, 1.823, 16.355], [5.543, 0.541, 13.416], [8.722, 2.07, 18.085], [0.905, 0.091, 16.194], [4.256, 7.689, 17.615], [8.384, 2.766, 10.098], [3.372, 0.951, 11.142], [8.971, 5.058, 17.938], [9.943, 6.954, 16.534], [6.888, 5.52, 12.683], [2.28, 1.624, 15.075]]}, "notes_on_the_results": {"known_limit": "Where our DFT code holds a lanthanide's 4f shell in the core, it uses pslibrary's PAW files with an added f projector. That projector was set by agreement with VASP, so a repeat in VASP isn't wholly independent. "}, "run_times": ["melt and quench of 2 cells with the learned potential PET-MAD, 64 runs (167 atoms): 2,367 to 5,759 s each on 4 vCPUs (AMD EPYC, Intel Xeon).", "r²SCAN relaxation in our DFT code, 127 runs (167 atoms): 127 to 958 s each on 16 vCPUs (AMD EPYC, Intel Xeon).", "HSE06 single point in our DFT code, 4 runs (167 atoms): 510 to 1,216 s each on 16 vCPUs (AMD EPYC, Intel Xeon)."]}